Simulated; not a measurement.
{"formula": "Sc5TiAl6", "space_group": "Immm", "property": "magnetic ground state among collinear orders", "method": {"name": "r²SCAN", "program": "dft", "known_error": "On metals with no moment on V to Ni or in an f shell in our tests, it told rightly whether a magnet has a net moment or is an antiferromagnet in 4 of 7, gave moments to 7 of 18 that have no magnetic order, and made weak magnets' moments several times too large. Its competing phases and elements may have used any of our builds. Put on one zero, their energies agreed within 0.13 meV per atom in nine of ten, but about one magnetic run in fifty ended in another state."}, "notes": ["The moments are spins alone, and a site's is that within a sphere whose radius is about 0.4 of its atom's shortest bond.", "A label such as Sc2 counts that element's sites, in the structure's order.", "r²SCAN can give a metal moments that are too large, or that the real one lacks, and can choose the wrong order."], "caution": "Some of these results are doubtful; see the notes after them.", "values": {"magnetic_order": "antiferromagnetic", "kind_of_order_is_decided_in_this_method": true, "net_moment_μB_per_formula_unit": 0.0, "site_moments_μB": {"Sc2": [0.05, -0.05], "Ti": [0.67, -0.67]}, "list_of_orders": [{"order": "the ground state's order (spins opposed in all of the Ti–Ti pairs at 6.59 Å and half at 8.19 Å)", "energy_meV_per_magnetic_atom": -16.3}, {"order": "spins opposed in none of the Ti–Ti pairs at 6.59 Å and all at 8.19 Å", "energy_meV_per_magnetic_atom": -6.1}, {"order": "parallel spins (0.4 μB on Ti)", "energy_meV_per_magnetic_atom": 0}, {"order": "no moments", "energy_meV_per_magnetic_atom": 11.9}]}, "structure": {"cell": {"a": 4.766, "b": 6.572, "c": 14.259}, "sites": [["Sc", "2a", 0, 0, 0], ["Sc", "4i", 0, 0, 0.3291], ["Sc", "4j", 0.5, 0, 0.1642], ["Ti", "2d", 0.5, 0, 0.5], ["Al", "4h", 0, 0.2292, 0.5], ["Al", "8l", 0, 0.2596, 0.1627]], "relaxed_in": "r²SCAN", "starting_structure": "a calculated one from the Alexandria database"}, "ground_state": {"method": "r²SCAN", "program": "dft", "energy_above_hull_meV_per_atom": 43}, "notes_on_the_results": {"notes": ["By their coarse meshes of k-points, the list's energies can be several meV off.", "Spins are parallel out to 4.77 Å, and opposed in all of the Ti–Ti pairs at 6.57 Å and in all at 8.12 Å. The spins form alternating (011) layers, 6.0 Å apart.", "This is the lowest state found from six collinear starts. The list's distances and energies, per Ti, are from rougher runs with fewer k-points, on the structure relaxed from parallel spins. With the two compared states relaxed and with the full k-points, this state lies 20 meV per Ti below parallel spins."]}}